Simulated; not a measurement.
{"series": "Added F atoms in amorphous In–Ga–Zn oxide (In:Ga:Zn = 1:2:1)", "what_changes": "the site", "about": "These values are gathered from the members' own records, and the series may have further members that aren't given here. A pair of members is compared in the methods that have both. The methods disagree on it if two put it in opposite orders, each by more than any stated margin, and it's otherwise too close to tell if one is within that margin. Signs are counted likewise. A percentage is null where the mean size is within the margin. Agreement between methods doesn't show that they're right.", "quantities": [{"quantity": "the formation energy at charge −1, in eV", "methods_and_checks": ["Plane-wave PAW DFT in our DFT code, in periodic amorphous cells of about 72 metal atoms that a learned potential quenched and r²SCAN relaxed. r²SCAN found the structures, and the hybrids are single points there. DD-PBE0 has 1/ε∞ of exact exchange, and HISS is a double range-separated hybrid. Each site is an O that was chosen at random, apart from its cell's others. \"HSE06, relaxed\" is no single point, but has each structure converged again in HSE06. At each charge DFT relaxed starting structures about the site. Where a first round of those gave a form of the wanted sort, with an even number of electrons, a learned potential proposed more. The lowest form of that sort was taken, which needn't be the lowest in the cell. Where hops were searched, it then settled, step by step, into any lower minimum that it reaches with its charge kept, either over less than 0.2 eV or, if that minimum is no hop away, by a way no higher than its lowest hop. The film wasn't annealed about it. Only the ion F⁻ was searched, between the film's atoms or in the place of an O that it pushes out. The first starts lay within about 3.5 Å of the chosen O, and were followed wherever they relaxed to. A formation energy has the Fermi level at the same method's conduction edge, counts F from ½F₂ at rest, and has Kumagai and Oba's correction for a charge's images. A site that has no such form, as one that traps nothing, has no value. At 30 sites of ten such defects in three compositions, r²SCAN's search was repeated with up to twice the starts and other random shakes. Of their 55 forms, 51 kept their energy within 0.05 eV. The other four differed by 0.3 to 0.5 eV (20 to 35% of r²SCAN's mean gap), two each way, so a search can miss a lower form. In cells four times as large, relaxed again in r²SCAN at the lower cutoff and with no new search, 55 formation energies moved by 0.13 eV, and 39 levels by 0.12 (root mean squares; both about 9% of that gap). Those of charged added O, of two holes and of two trapped electrons moved by up to 0.5. At the same structures, 16 r²SCAN levels differed in VASP by 0.04 eV, and 47 formation energies by 0.08 (root mean squares; 3 and 6% of that gap). No energy or level of this defect in an amorphous film was compared with a measurement, so those and their trends with composition are unchecked. In crystals, the enthalpies of making ZnF₂ and GaF₃ from their metals' oxides and F₂, with O₂ given off, were compared with measured ones, at 298 K and with r²SCAN's harmonic modes. HSE06's were 2.5% off (0.05 eV for each F; a root mean square), within our bar of 0.2 eV, r²SCAN's and DD-PBE0's 3%, and HISS's 6%. HSE06's gap of amorphous InGaZnO₄ is 21% under measured ones, and DD-PBE0's and HISS's are 8 to 9% over."], "members": [{"member": "cell 1, site 132", "note": "Its own metals are In2Ga.", "r²SCAN": -3.1, "HSE06": -3.07, "DD-PBE0": -3.59, "HISS": -3.8, "HSE06, relaxed": -3.09}, {"member": "cell 1, site 136", "note": "Its own metals are InGa2Zn.", "r²SCAN": -3.05, "HSE06": -2.97, "DD-PBE0": -3.47, "HISS": -3.59, "HSE06, relaxed": -3.01}, {"member": "cell 2, site 126", "note": "Its own metals are In2Ga. A form of it settled lower while its hops were searched.", "r²SCAN": -3.3, "HSE06": -3.24, "DD-PBE0": -3.73, "HISS": -3.82, "HSE06, relaxed": -3.28}, {"member": "cell 2, site 98", "note": "Its own metals are InZn2.", "r²SCAN": -3.28, "HSE06": -3.24, "DD-PBE0": -3.75, "HISS": -3.89, "HSE06, relaxed": -3.28}, {"member": "cell 3, site 118", "note": "Its own metals are InGaZn.", "r²SCAN": -2.9, "HSE06": -2.95, "DD-PBE0": -3.48, "HISS": -3.68, "HSE06, relaxed": -2.97}, {"member": "cell 3, site 150", "note": "Its own metals are GaZn2. A form of it settled lower while its hops were searched.", "r²SCAN": -3.19, "HSE06": -3.19, "DD-PBE0": -3.72, "HISS": -3.91, "HSE06, relaxed": -3.22}, {"member": "cell 4, site 139", "note": "Its own metals are InZn2.", "r²SCAN": -3.23, "HSE06": -3.24, "DD-PBE0": -3.75, "HISS": -3.91, "HSE06, relaxed": -3.28}, {"member": "cell 4, site 90", "note": "Its own metals are Ga.", "r²SCAN": -3.17, "HSE06": -3.18, "DD-PBE0": -3.68, "HISS": -3.8, "HSE06, relaxed": -3.19}, {"member": "cell 5, site 157", "note": "Its own metals are InGa. Its defect led to a lower form of the cell.", "r²SCAN": -4.02, "HSE06": -3.97, "DD-PBE0": -4.47, "HISS": -4.55, "HSE06, relaxed": -3.99}, {"member": "cell 5, site 163", "note": "Its own metals are GaZn. Its defect led to a lower form of the cell.", "r²SCAN": -3.34, "HSE06": -3.28, "DD-PBE0": -3.77, "HISS": -3.81, "HSE06, relaxed": -3.3}, {"member": "cell 6, site 138", "note": "Its own metals are InGaZn.", "r²SCAN": -3.05, "HSE06": -3.03, "DD-PBE0": -3.54, "HISS": -3.69, "HSE06, relaxed": -3.07}, {"member": "cell 6, site 161", "note": "Its own metals are Ga2.", "r²SCAN": -3.45, "HSE06": -3.45, "DD-PBE0": -3.94, "HISS": -4.05, "HSE06, relaxed": -3.48}, {"member": "cell 7, site 159", "note": "Its own metals are Ga2.", "r²SCAN": -3.41, "HSE06": -3.38, "DD-PBE0": -3.87, "HISS": -3.91, "HSE06, relaxed": -3.42}, {"member": "cell 7, site 97", "note": "Its own metals are InGaZn.", "r²SCAN": -2.97, "HSE06": -2.93, "DD-PBE0": -3.43, "HISS": -3.56, "HSE06, relaxed": -2.96}, {"member": "cell 8, site 113", "note": "Its own metals are Ga.", "r²SCAN": -3.32, "HSE06": -3.32, "DD-PBE0": -3.83, "HISS": -4.03, "HSE06, relaxed": -3.34}, {"member": "cell 8, site 91", "note": "Its own metals are Ga2.", "r²SCAN": -3.47, "HSE06": -3.47, "DD-PBE0": -3.96, "HISS": -4.02, "HSE06, relaxed": -3.49}], "agreement": {"margin": 0.05, "all methods": {"on_each_member's_sign": {"agree": 16, "disagree": 0}, "on_each_pair's_order": {"agree": 86, "disagree": 8, "too_close_to_tell": 26}}, "HSE06 against r²SCAN": {"on_each_member's_sign": {"agree": 16, "disagree": 0}, "on_each_pair's_order": {"agree": 99, "disagree": 0, "too_close_to_tell": 21}, "mean_difference": 0.0212, "mean_absolute_difference_as_percent_of_the_mean_size": 0.9, "mean_absolute_difference_in_changes_between_members_as_percent_of_their_mean_size": 13.8}, "DD-PBE0 against r²SCAN": {"on_each_member's_sign": {"agree": 16, "disagree": 0}, "on_each_pair's_order": {"agree": 96, "disagree": 0, "too_close_to_tell": 24}, "mean_difference": -0.483, "mean_absolute_difference_as_percent_of_the_mean_size": 14.8, "mean_absolute_difference_in_changes_between_members_as_percent_of_their_mean_size": 17.2}, "HISS against r²SCAN": {"on_each_member's_sign": {"agree": 16, "disagree": 0}, "on_each_pair's_order": {"agree": 86, "disagree": 8, "too_close_to_tell": 26}, "mean_difference": -0.611, "mean_absolute_difference_as_percent_of_the_mean_size": 18.7, "mean_absolute_difference_in_changes_between_members_as_percent_of_their_mean_size": 37.6}, "HSE06, relaxed against r²SCAN": {"on_each_member's_sign": {"agree": 16, "disagree": 0}, "on_each_pair's_order": {"agree": 101, "disagree": 0, "too_close_to_tell": 19}, "mean_difference": -0.0075, "mean_absolute_difference_as_percent_of_the_mean_size": 0.8, "mean_absolute_difference_in_changes_between_members_as_percent_of_their_mean_size": 12.9}}}, {"quantity": "the barrier of the lowest hop found at charge −1 (F moves to another place), in eV", "methods_and_checks": ["Plane-wave PAW DFT in our DFT code, in periodic amorphous cells of about 72 metal atoms that a learned potential quenched and r²SCAN relaxed. r²SCAN found the structures, and the hybrids are single points there. DD-PBE0 has 1/ε∞ of exact exchange, and HISS is a double range-separated hybrid. Each site is an O that was chosen at random, apart from its cell's others. \"HSE06, relaxed\" is no single point, but has each structure converged again in HSE06. At each charge DFT relaxed starting structures about the site. Where a first round of those gave a form of the wanted sort, with an even number of electrons, a learned potential proposed more. The lowest form of that sort was taken, which needn't be the lowest in the cell. Where hops were searched, it then settled, step by step, into any lower minimum that it reaches with its charge kept, either over less than 0.2 eV or, if that minimum is no hop away, by a way no higher than its lowest hop. The film wasn't annealed about it. Only the ion F⁻ was searched, between the film's atoms or in the place of an O that it pushes out. The first starts lay within about 3.5 Å of the chosen O, and were followed wherever they relaxed to. A hop moves the defect by over 1.5 Å, or changes which anions are bonded to each other. It keeps its charge all the way, and in r²SCAN has a barrier back of at least 0.15 eV. Ways on which the charge leaves for a band weren't aimed at, and don't count. A move of under 2.5 Å counts only if the ion both loses a metal and gains one. Changing places with an O was hardly searched. A hop may only cross the void that it's in, and leaving that can take several times as much, so the lowest doesn't show how mobile it is. A hop's barrier is r²SCAN's highest saddle over the start, with no zero-point energy or correction for images. Where it has several, those within 0.1 eV of that one were tested too, and some lower ones, as where its prefactor is large. Its rate adds the waiting time over any of them that lengthens the wait by a quarter or more in some method. An untested one may still be the slowest. A rate is along that one way, and counts no time in any minimum but the start. A hop's end may fall further. A single hop may be undone, so these aren't the activation energies of diffusion. A hop is a site's lowest of its sort in r²SCAN, even where the defect would sooner ionise. A site has no value where none of that sort was converged, and may have none where its search suggests a lower one, so those that have one needn't be typical. Nor has it one in a method in which the hop is shallow, with a filled level at its start or a counted saddle over the conduction edge or within 0.3 eV of it. Of a site's hops that end with the same sort of bonds among anions, only the lowest counts, and none does where a lower way was left unjoined. At 14 sites of seven such defects in two compositions, r²SCAN's search was repeated with about twice the starts and paths. Two, of F and Cl in an O's place, found lower starts and hadn't ended. Of the others' 14 lowest barriers, eight stayed within 0.05 eV, and six fell, by 3 to 23%, so a lower hop is often missed. Converged again in cells four times as large, in r²SCAN at the lower cutoff, 13 barriers moved by 0.06 eV (root mean square; 4% of their mean), and one of them by about 20%. Another, which moves 26 atoms, didn't converge there. At the same structures, 94 r²SCAN barriers, none of them O₂'s, differed in VASP by 0.05 eV (root mean square; 4% of their mean), and the oxide ion's by 9%. Against the RPA at the same structures, 131 barriers of F, Cl, N₂ and the oxide ion differed by 8% in r²SCAN, 4% in HSE06, 5% in DD-PBE0 and 14% in HISS (root mean squares, over their mean of 1.3 eV). These defects' prefactors weren't tested, and nor was the harmonic approximation. We know of no measured barrier or rate that is surely this defect's, so these values are unchecked."], "members": [{"member": "cell 1, site 132", "note": "Its own metals are In2Ga.", "r²SCAN": 1.0, "HSE06": 1.07, "DD-PBE0": 1.13, "HISS": 1.32, "HSE06, relaxed": 1.07}, {"member": "cell 1, site 136", "note": "Its own metals are InGa2Zn.", "r²SCAN": 0.88, "HSE06": 0.81, "DD-PBE0": 0.78, "HISS": 0.71, "HSE06, relaxed": 0.79}, {"member": "cell 2, site 126", "note": "Its own metals are In2Ga. It starts from a lower form than the first search's, into which it settled.", "r²SCAN": 0.25, "HSE06": 0.26, "DD-PBE0": 0.28, "HISS": 0.31, "HSE06, relaxed": 0.27}, {"member": "cell 2, site 98", "note": "Its own metals are InZn2.", "r²SCAN": 1.37, "HSE06": 1.4, "DD-PBE0": 1.44, "HISS": 1.57, "HSE06, relaxed": 1.36}, {"member": "cell 3, site 118", "note": "Its own metals are InGaZn.", "r²SCAN": 1.06, "HSE06": 1.14, "DD-PBE0": 1.19, "HISS": 1.33, "HSE06, relaxed": 1.14}, {"member": "cell 3, site 150", "note": "Its own metals are GaZn2.", "r²SCAN": 0.48, "HSE06": 0.49, "DD-PBE0": 0.51, "HISS": 0.54, "HSE06, relaxed": 0.5}, {"member": "cell 4, site 139", "note": "Its own metals are InZn2.", "r²SCAN": 0.35, "HSE06": 0.34, "DD-PBE0": 0.36, "HISS": 0.4, "HSE06, relaxed": 0.34}, {"member": "cell 4, site 90", "note": "Its own metals are Ga.", "r²SCAN": 0.65, "HSE06": 0.72, "DD-PBE0": 0.73, "HISS": 0.82, "HSE06, relaxed": 0.72}, {"member": "cell 5, site 157", "note": "Its own metals are Ga2. Its defect led to a lower form of the cell.", "r²SCAN": 1.11, "HSE06": 1.17, "DD-PBE0": 1.2, "HISS": 1.31, "HSE06, relaxed": 1.17}, {"member": "cell 5, site 163", "note": "Its own metals are GaZn. Its defect led to a lower form of the cell.", "r²SCAN": 1.23, "HSE06": 1.23, "DD-PBE0": 1.23, "HISS": 1.21, "HSE06, relaxed": 1.22}, {"member": "cell 6, site 138", "note": "Its own metals are InGaZn.", "r²SCAN": 0.74, "HSE06": 0.63, "DD-PBE0": 0.63, "HISS": 0.59, "HSE06, relaxed": 0.63}, {"member": "cell 6, site 161", "note": "Its own metals are Ga2.", "r²SCAN": 1.37, "HSE06": 1.29, "DD-PBE0": 1.3, "HISS": 1.38, "HSE06, relaxed": 1.27}, {"member": "cell 7, site 159", "note": "Its own metals are Ga2.", "r²SCAN": 1.05, "HSE06": 1.03, "DD-PBE0": 1.0, "HISS": 0.89, "HSE06, relaxed": 1.04}, {"member": "cell 7, site 97", "note": "Its own metals are InGaZn.", "r²SCAN": 1.06, "HSE06": 1.08, "DD-PBE0": 1.09, "HISS": 1.14, "HSE06, relaxed": 1.08}, {"member": "cell 8, site 113", "note": "Its own metals are Ga.", "r²SCAN": 1.09, "HSE06": 1.06, "DD-PBE0": 1.1, "HISS": 1.18, "HSE06, relaxed": 1.06}, {"member": "cell 8, site 91", "note": "Its own metals are Ga2.", "r²SCAN": 1.1, "HSE06": 1.12, "DD-PBE0": 1.14, "HISS": 1.17, "HSE06, relaxed": 1.12}], "agreement": {"margin": 0.05, "all methods": {"on_each_member's_sign": {"agree": 16, "disagree": 0}, "on_each_pair's_order": {"agree": 89, "disagree": 8, "too_close_to_tell": 23}}, "HSE06 against r²SCAN": {"on_each_member's_sign": {"agree": 16, "disagree": 0}, "on_each_pair's_order": {"agree": 100, "disagree": 1, "too_close_to_tell": 19}, "mean_difference": 0.00312, "mean_absolute_difference_as_percent_of_the_mean_size": 4.7, "mean_absolute_difference_in_changes_between_members_as_percent_of_their_mean_size": 16.7}, "DD-PBE0 against r²SCAN": {"on_each_member's_sign": {"agree": 16, "disagree": 0}, "on_each_pair's_order": {"agree": 97, "disagree": 1, "too_close_to_tell": 22}, "mean_difference": 0.02, "mean_absolute_difference_as_percent_of_the_mean_size": 6.6, "mean_absolute_difference_in_changes_between_members_as_percent_of_their_mean_size": 22.1}, "HISS against r²SCAN": {"on_each_member's_sign": {"agree": 16, "disagree": 0}, "on_each_pair's_order": {"agree": 90, "disagree": 8, "too_close_to_tell": 22}, "mean_difference": 0.0675, "mean_absolute_difference_as_percent_of_the_mean_size": 14.1, "mean_absolute_difference_in_changes_between_members_as_percent_of_their_mean_size": 43.6}, "HSE06, relaxed against r²SCAN": {"on_each_member's_sign": {"agree": 16, "disagree": 0}, "on_each_pair's_order": {"agree": 98, "disagree": 1, "too_close_to_tell": 21}, "mean_difference": -0.000625, "mean_absolute_difference_as_percent_of_the_mean_size": 4.9, "mean_absolute_difference_in_changes_between_members_as_percent_of_their_mean_size": 17.6}}}]}